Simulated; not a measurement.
{"formula": "Be2Ge2As3P", "space_group": "C2", "property": "spin–orbit splittings at the band edges", "method": {"name": "r²SCAN with spin–orbit coupling", "program": "dft", "known_error": "In our tests on 11 semiconductors with no atom heavier than tellurium, r²SCAN's split-off energies were typically 5% under the measured ones (in Carrier and Wei, arXiv:cond-mat/0403409), while its gaps are usually too narrow, and its spin splittings have had only one test against measurement (Sakano et al., arXiv:1205.3005)."}, "notes": ["The bands, and so the gap, were made self-consistent with spin–orbit coupling, with no atom moved.", "Coordinates of k are in the reciprocal axes of the conventional cell."], "values": {"r²SCAN_gap_without_the_coupling_eV": 0.93, "r²SCAN_gap_with_the_coupling_eV": 0.85, "valence_top_at": "near k = (0, 0, 0.01)", "conduction_bottom_at": "near k = (0.89, 0, 0)", "valence_split_off_energy_eV": 0.25, "valence_spin_splitting_meV": 4, "valence_spin_splitting_coefficient_α_eV_Å": 0.3, "conduction_spin_splitting_meV": 10}, "structure": {"cell": {"a": 11.985, "b": 5.35, "c": 5.342, "beta": 116.46}, "sites": [["Be", "4c", 0.1216, 0, 0.863], ["Ge", "4c", 0.1236, 0.4865, 0.379], ["As", "2a", 0, 0.7696, 0], ["As", "4c", 0.2501, 0.2428, 0.2199], ["P", "2b", 0, 0.2192, 0.5]], "relaxed_in": "r²SCAN", "starting_structure": "a calculated one from the Open Quantum Materials Database"}, "ground_state": {"method": "r²SCAN", "program": "dft", "energy_above_hull_meV_per_atom": 3, "magnetic_order": "none"}, "notes_on_the_results": {"notes": ["Without the coupling, the valence edge at Γ has three levels within 103 meV. With it, the second pair of levels there lies 62 meV lower than the first, and the third 296 meV lower. That fits one threefold level which the crystal field has split, with a split-off energy of 253 meV, though the levels' orbitals weren't examined.", "Without the coupling, the conduction edge isn't a threefold level that lies clear of the other bands, so it gets no split-off energy.", "Spins at the valence edge: the band's two branches lie 4.4 meV apart. The edge lies 0.010 Å⁻¹ from Γ, where time reversal makes them meet, and 1.1 meV higher than the band there. Near Γ they part by 2αk, with a linear coefficient α of 0.30 eV Å roughly along [1 0 −3] and next to nothing across it. The spins keep mostly to one axis, roughly along [1 0 3]. Their component along it makes up 100% of their squared length, with each direction of k weighted by its splitting squared.", "Spins at the conduction edge: the band's two branches lie 10 meV apart. The edge lies 0.064 Å⁻¹ from the zone-boundary point k = (1, 0, 0), where time reversal makes them meet, and 36 meV lower than the band there. That is more than the splitting, so the edge has been moved by something else, and no Rashba coefficient describes it.", "The remaining notes are on the crystal's structure and ground state.", "At its size, the gap in r²SCAN is typically 20 to 40% too narrow, by our tests, and can be under half the real one."]}, "run_times": {"this_property": ["r²SCAN+SOC single point with band energies (8 atoms, 96 k-points, with a search for the band edges): 63 s on 16 vCPUs (AMD EPYC)."]}}